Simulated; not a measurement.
{"formula": "VNiPt", "space_group": "Pmmm", "property": "plasma frequency and Fermi velocity", "method": {"name": "r²SCAN", "program": "The DFT code and BoltzTraP2 26.3.1", "known_error": "In our tests on 28 metals, its plasma frequencies missed the measured ones by 13% in the median and were mostly too high, most of all in the magnets Fe and FeSn, at 1.7 and 2.6 times the measured."}, "notes": ["BoltzTraP2 interpolated the bands from 441 irreducible k-points. The sums over the Fermi surface are at 300 K, without spin–orbit coupling. The plasma frequency is Drude's, unscreened. All electrons are taken to have one mean free path λ, which isn't calculated. Correlations that make electrons heavier are left out.", "These are the figures of the magnetic order that is given, and can change much with that order."], "caution": "The crystal's structure or ground state is in some doubt; see the notes after the results.", "structure": {"cell": {"a": 2.676, "b": 3.591, "c": 8.024}, "sites": [["V", "1a", 0, 0, 0], ["V", "1h", 0.5, 0.5, 0.5], ["Ni", "2q", 0, 0, 0.3479], ["Pt", "2t", 0.5, 0.5, 0.1749]], "relaxed_in": "r²SCAN", "starting_structure": "a calculated one from the Open Quantum Materials Database"}, "values": {"plasma_frequency_eV": 4.74, "rms_fermi_velocity_1e5_m_per_s": 3.83, "resistivity_times_mean_free_path_1e-16_ohm_m2": 8.86, "lowest_plasma_frequency_eV": 2.41, "highest_plasma_frequency_eV": 6.25, "resistivity_times_mean_free_path_along_best_axis_1e-16_ohm_m2": 5.2, "resistivity_times_mean_free_path_along_worst_axis_1e-16_ohm_m2": 34.8, "spin_polarisation_of_current_percent": 2}, "ground_state": {"method": "r²SCAN", "program": "dft", "energy_above_hull_meV_per_atom": 39, "magnetic_order": "ferromagnetic", "kind_of_order_is_decided_in_this_method": false}, "notes_on_the_results": {"notes": ["The plasma frequency is 6.25 eV along a, 4.75 along b and 2.41 along c, with a root mean square of 4.74.", "The resistivity times λ is 5.20 × 10⁻¹⁶ Ω m² along a, 8.50 along b and 34.8 along c, with a harmonic mean of 8.86.", "The mean plasma frequency is 3.38 eV for the majority spin and 3.33 eV for the minority spin, which add in squares. In these sums the two spins have 0.35 and 0.40 states per eV and atom, with root-mean-square velocities of 4.00 and 3.67 × 10⁵ m/s. With one relaxation time, the current's spin polarisation is 2%, in favour of the majority spin.", "The remaining notes are on the crystal's structure and ground state.", "Another structure of this formula, one from OQMD in space group Imm2, lies 11 meV per atom below the crystal.", "The magnetic order is undecided, since the lowest states are too close to rank with confidence. DFT often gives a metal weak moments that the real one lacks, so this one's may not be real."]}, "run_times": {"this_property": ["r²SCAN single point with band energies, 3 runs (6 atoms, 1,120 k-points, spin-polarised): from 14 s (bands at 165 k-points) to 25 s (bands at 441 k-points) on 16 vCPUs (AMD EPYC), summing to 59 s.", "BoltzTraP2, band interpolation and Boltzmann transport, 2 runs (6 atoms, 16 bands): 7 s (165 irreducible k-points) and 8 s (441 irreducible k-points) on 4 vCPUs (Intel Xeon).", "Together these used 17 vCPU-minutes."]}}